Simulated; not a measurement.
{"formula": "RbPdPu2S4", "space_group": "Cmcm", "property": "plasma frequency and Fermi velocity", "method": {"name": "r²SCAN", "program": "The DFT code and BoltzTraP2 26.3.1", "known_error": "In our tests on 28 metals, its plasma frequencies missed the measured ones by 13% in the median and were mostly too high, most of all in the magnets Fe and FeSn, at 1.7 and 2.6 times the measured."}, "notes": ["BoltzTraP2 interpolated the bands from 258 irreducible k-points. The sums over the Fermi surface are at 300 K, without spin–orbit coupling. The plasma frequency is Drude's, unscreened. All electrons are taken to have one mean free path λ, which isn't calculated. Correlations that make electrons heavier are left out.", "In reality an actinide's 5f bands are much changed by spin–orbit coupling and by correlation, which are left out, so these figures are only a rough guide wherever those bands reach the Fermi level.", "These are the figures of the magnetic order that is given, and can change much with that order.", "The remaining notes are on the crystal's structure and ground state.", "A partly filled 5f shell has several states in r²SCAN, and a calculation can end in one that is up to 0.1 eV per atom above the lowest, with another gap and another ranking of the magnetic orders. In our tests, r²SCAN's volumes for metals with moments on plutonium ran from 6% too small to 10% too large.", "The ground state's moments on plutonium are the spins alone, without the orbital moments that spin–orbit coupling brings. The real moments on plutonium, and their order, may be quite different, and in many such metals they vanish.", "DFT can miss strong correlation in the 5f bands of plutonium, so the real states at the Fermi level may be quite different.", "r²SCAN can give a metal moments that are too large, or that the real one lacks, and can choose the wrong order."], "caution": "The crystal's structure or ground state is in some doubt; see the notes after the results.", "values": {"plasma_frequency_eV": 1.04, "rms_fermi_velocity_1e5_m_per_s": 1.35, "resistivity_times_mean_free_path_1e-16_ohm_m2": 74.8, "lowest_plasma_frequency_eV": 0.23, "highest_plasma_frequency_eV": 1.67, "resistivity_times_mean_free_path_along_best_axis_1e-16_ohm_m2": 31.2, "resistivity_times_mean_free_path_along_worst_axis_1e-16_ohm_m2": 986, "spin_polarisation_of_current_percent": 74}, "structure": {"cell": {"a": 4.037, "b": 14.004, "c": 13.948}, "sites": [["Rb", "4c", 0, 0.1101, 0.25], ["Pd", "4c", 0, 0.8385, 0.25], ["Pu", "8f", 0, 0.3667, 0.0637], ["S", "4a", 0, 0, 0], ["S", "4c", 0, 0.4303, 0.25], ["S", "8f", 0, 0.2617, 0.6045]], "relaxed_in": "r²SCAN", "starting_structure": "a calculated one from the Alexandria database"}, "ground_state": {"method": "r²SCAN", "program": "dft", "energy_above_hull_meV_per_atom": 26, "magnetic_order": "ferrimagnetic", "kind_of_order_is_decided_in_this_method": false}, "notes_on_the_results": {"notes": ["The plasma frequency is 1.67 eV along a, 0.66 along c and 0.23 along b, with a root mean square of 1.04.", "The resistivity times λ is 31.2 × 10⁻¹⁶ Ω m² along a, 141 along c and 986 along b, with a harmonic mean of 74.8.", "The mean plasma frequency is 0.97 eV for the majority spin and 0.37 eV for the minority spin, which add in squares. In these sums the two spins have 0.51 and 0.06 states per eV and atom, with root-mean-square velocities of 1.32 and 1.52 × 10⁵ m/s. With one relaxation time, the current's spin polarisation is 74%, in favour of the majority spin.", "The remaining notes are on the crystal's structure and ground state.", "The magnetic order is undecided, since the lowest states are too close to rank with confidence.", "Spin–orbit coupling takes the ground state's density of states at the Fermi level from 0.57 to 0.78 per eV per atom. So large a change may come from a sharp peak, and is then unreliable."]}, "run_times": {"this_property": ["r²SCAN single point with band energies, 5 runs (16 atoms, 240 k-points, spin-polarised): from 7.5 min to 14 min (both of those: bands at 320 k-points) on 16 vCPUs, summing to 52 min.", "BoltzTraP2, band interpolation and Boltzmann transport, 3 runs (16 atoms, 16 bands): from 3 s (50 irreducible k-points) to 3 s (258 irreducible k-points) on 4 vCPUs (AMD EPYC), summing to 9 s.", "Together these used 14 vCPU-hours."]}}